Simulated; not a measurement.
{"formula": "CsCu2Br3", "space_group": "Cmcm", "property": "electric field gradients and quadrupole couplings", "method": {"name": "r²SCAN+rVV10", "program": "dft", "known_error": "In our tests on 74 crystals, 83 quadrupole couplings of various elements lay typically 10% from the measured ones, and within 25% four times in five, though small ones can be far off."}, "notes": ["The gradients are for atoms at rest. Vzz is the tensor's principal value of largest size. A coupling is the size of eQVzz/h, for the isotope's tabulated quadrupole moment Q (Stone, IAEA, INDC(NDS)-0833, 2021). A site's number counts its element's sites in the structure's order.", "The remaining notes are on the crystal's structure and ground state.", "r²SCAN binds monovalent Cu in halides too weakly against divalent Cu and the metal, by 0.3 to 0.5 eV for each Cu atom in our tests against measurement. So it makes the real CuCl, CuBr and CuI unstable, and halides with less Cu too stable.", "r²SCAN+rVV10 puts Cu's and Ag's filled d levels too high, so such a compound's gap is typically 1 to 2 eV too narrow, and can close."], "caution": "Some of these results are doubtful; see the notes after them.", "structure": {"cell": {"a": 9.556, "b": 12.222, "c": 5.733}, "sites": [["Cs", "4c", 0, 0.1679, 0.25], ["Cu", "8e", 0.365, 0, 0], ["Br", "4c", 0, 0.6316, 0.25], ["Br", "8g", 0.2201, 0.8839, 0.25]], "relaxed_in": "r²SCAN+rVV10", "starting_structure": "a measured one from the Crystallography Open Database"}, "values": {"sites": {"Cs": {"Vzz_1e21_V_per_m2": 3.36, "asymmetry": 0.58, "isotope": "133Cs", "quadrupole_coupling_size_MHz": 0.278, "highest_NQR_line_MHz": 0.058}, "Cu": {"Vzz_1e21_V_per_m2": -2.23, "asymmetry": 0.5, "Vzz_axis": "at 35° to its shortest bond (to Br)", "isotope": "63Cu", "quadrupole_coupling_size_MHz": 11.9, "highest_NQR_line_MHz": 6.18}, "Br1": {"Vzz_1e21_V_per_m2": -11.0, "asymmetry": 0.73, "isotope": "79Br", "quadrupole_coupling_size_MHz": 81.8, "highest_NQR_line_MHz": 44.4}, "Br2": {"Vzz_1e21_V_per_m2": 14.3, "asymmetry": 0.96, "isotope": "79Br", "quadrupole_coupling_size_MHz": 106, "highest_NQR_line_MHz": 60.8}}}, "ground_state": {"method": "r²SCAN+rVV10", "program": "dft", "energy_above_hull_meV_per_atom": 1, "magnetic_order": "none"}, "notes_on_the_results": {"notes": ["By Löwdin's projections, Cu's d orbitals hold 9.90 electrons, and dxy + dx²−y² − (dxz + dyz)/2 − dz² is −0.01, with z along the axis of Vzz. These counts move charge from anions to cations, so they compare only between sites with like neighbours, and to about 0.03 electron. A positive imbalance makes Vzz more positive, but uneven p orbitals, which aren't counted, often outweigh it.", "Where the asymmetry is near 1, Vzz's sign and axis say little.", "The remaining notes are on the crystal's structure and ground state.", "Its volume ends 5% smaller than in the measured structure from which it began, which is beyond the usual error."]}, "run_times": {"this_property": ["r²SCAN+rVV10 single point with electric field gradients (12 atoms, 120 k-points): 38 s on 4 vCPUs (Intel Xeon).", "r²SCAN+rVV10 single point (12 atoms, 120 k-points): 31 s on 4 vCPUs (AMD EPYC).", "Together these used 4.6 vCPU-minutes."]}}